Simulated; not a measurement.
{"formula": "K2SrNi(NO2)6", "space_group": "Fm-3", "property": "lattice thermal conductivity", "of": {"temperature_K": 600}, "method": {"name": "the phonons' Boltzmann equation with three-phonon, four-phonon and isotope scattering but none by spins, and wave-like tunnelling between branches, on forces from r²SCAN+U", "program": "The DFT code, phono3py 4.13 and FourPhonon 1.3, with our own scripts for the force constants", "known_error": "In our tests near 300 K, some in PBEsol, crystals that were too anharmonic for this method or had imaginary modes came out at 0.3 to 4 times the measured value."}, "notes": ["The forces are those of the ferromagnetic state that was calculated, at 0 K. Heat that the spins carry is left out, and so is their scattering of phonons. That scattering would lower the lattice's part, above all where the spins are disordered. In our test at 300 K, MnF₂, MnO and MnTe, and NiO and Fe₂O₃ with a U, came out at 0.7 to 1.4 times their measured conductivities, but Cr₂O₃ at 3.4 times.", "Wavevectors q are in the reciprocal axes of the conventional cell.", "The remaining notes are on the crystal's structure and ground state.", "In our tests on oxides of divalent Mn or Ni, the gap in r²SCAN with a U was mostly too narrow, by up to 1.8 eV.", "r²SCAN+U can choose the wrong magnetic order, or give one to a crystal that really has none."], "caution": "Some of these results are doubtful; see the notes after them.", "structure": {"cell": {"a": 10.48}, "sites": [["K", "8c", 0.25, 0.25, 0.25], ["Sr", "4a", 0, 0, 0], ["Ni", "4b", 0.5, 0.5, 0.5], ["N", "24e", 0.3014, 0, 0], ["O", "48h", 0, 0.1015, 0.2394]], "relaxed_in": "r²SCAN+U (U = 2.4 eV on Ni)", "starting_structure": "a measured one from the Crystallography Open Database"}, "values": {"conductivity_W_per_m_K": null}, "ground_state": {"method": "r²SCAN+U", "program": "dft", "energy_above_hull_meV_per_atom": 111, "magnetic_order": "ferromagnetic", "kind_of_order_is_decided_in_this_method": false}, "notes_on_the_results": {"notes": ["The conductivity isn't settled, since the calculation gives its phonons a mean width of 53.1% of their frequencies, counting none as over 100%, which is too wide for the method, whose limit is 8%. That width may be the method's error, since the crystal has stiff bonds, with phonons up to 1403 cm⁻¹, and where such bonds swing, as in a molecular ion, this method can overstate four-phonon scattering. Without four-phonon scattering, whose calculated rates are unsure once they are so high, the mean width would be 6.6%. The fitted force constants give no imaginary phonon.", "The solution itself came to 1.02 W/(m K), as a mean over directions. That and the figures below may be far off, and count as no values. In our tests, crystals that were too anharmonic mostly came out at 0.4 to 0.9 times their measured conductivities, but CuI at 4 times. The force constants were fitted to the forces in 48 randomly displaced supercells, with Born charges found by perturbation theory with PBEsol+U, on the crystal as relaxed in that, with a U of 6.2 eV on Ni.", "The heat capacity is 2.71 MJ/(m³ K). In displacements as large as classical thermal motion's, the cubic forces are 22% of the harmonic ones. The strongest bonds set that figure, which says little of a loosely held atom. Over all the modes, most of which carry little heat, the phonons' widths are on average 53.1% of their frequencies, and would be 6.6% without four-phonon scattering. Four-phonon collisions make 45% of the scattering of those that carry the heat.", "Half of the heat is carried by phonons below 42 cm⁻¹, and nine tenths below 127, in a spectrum that reaches 1403 and whose widest gap runs from 848 to 1335. Half is carried by free paths of over 2.5 nm, in modes that hold 0.40% of the heat capacity. Half is carried by phonons that are faster than 3.0 km/s, and half by those that live longer than 0.91 ps. These medians follow whichever modes still carry the heat, so more scattering can raise them.", "By frequency, in steps of 20 cm⁻¹ from zero, the shares of the heat are 5, 44, 32, 6, 2, 1, 1, 1, 1 and 3%, with 4% above 200. By branch, counted from the lowest at each wavevector, the first 6 carry 29, 30, 28, 0, 0 and 1%, and the other 60 together 12%.", "These are the 8 modes with the largest shares of the heat on this mesh of 343 wavevectors, each with its number of equivalent wavevectors, its frequency, speed and lifetime, and their joint share: branch 3 at q = (1/7, 1/7, 1/7), ×8, 34 cm⁻¹, 4.2 km/s, 2.1 ps, 14.1%; branch 1 at q = (1/7, 1/7, 1/7), ×8, 24 cm⁻¹, 3.0 km/s, 2.8 ps, 9.0%; branch 2 at q = (1/7, 1/7, 1/7), ×8, 24 cm⁻¹, 3.0 km/s, 2.8 ps, 9.0%; branch 3 at q = (2/7, 0, 0), ×6, 48 cm⁻¹, 4.9 km/s, 1.2 ps, 7.6%; branch 2 at q = (3/7, 1/7, 1/7), ×24, 38 cm⁻¹, 3.0 km/s, 0.88 ps, 6.1%; branch 3 at q = (2/7, 2/7, 0), ×12, 58 cm⁻¹, 4.1 km/s, 0.53 ps, 3.8%; branch 2 at q = (2/7, 2/7, 0), ×12, 42 cm⁻¹, 3.0 km/s, 0.94 ps, 3.5%; branch 2 at q = (2/7, 0, 0), ×6, 19 cm⁻¹, 2.1 km/s, 2.3 ps, 2.6%. The modes nearest Γ also stand for the longer waves that the mesh misses, so their shares, and those of the lowest frequencies, depend on the mesh. The four-phonon rates are sampled at random, so the lifetime and share of a mode that is scattered mostly that way can be far off.", "It would be 107% higher without four-phonon scattering, the same with one isotope of each element, and the same by relaxation times. The rise without four-phonon scattering is more than those collisions' share suggests, partly since it rests on modes with little other scattering, which are sampled coarsely. Tunnelling between modes gives 84% of it, or 0.86 W/(m K), which is left out of the shares of the heat above. Our own correction for the longest sound waves, which phono3py's mesh samples poorly, gives 3% of the conductivity. In grains of 100 nm, whose walls scatter every phonon, it is 1.02 W/(m K), or 100% as much. That includes 0.86 W/(m K) of tunnelling, which was calculated again with the walls' scattering added to the modes' widths. Of the heat in those grains, tunnelling aside, half is carried below 42 cm⁻¹ and nine tenths below 132, and the lowest three branches carry 86%. Tunnelling isn't calculated again for the mean values without four-phonon scattering and with one isotope of each element, but is held at 0.86 W/(m K).", "By the fitted force constants, the lowest optical mode at Γ is 79 cm⁻¹, with 99% of its kinetic energy on K; and the lowest mode of the waves that double the cell, at X, is 57 cm⁻¹, moving the atoms mostly across the wavevector, with 36% of its kinetic energy on O, 29% on Sr, 18% on Ni and 17% on N. A mode can be low because its atoms are heavy, so these shares needn't show which atom is held most loosely.", "At 600 K its phonons are strongly damped. Heat then also shifts their frequencies, which is left out, and can change the value by a third or more. The widths and the four-phonon share may be too high, and the conductivity too low, since the crystal has stiff bonds, with phonons up to 1403 cm⁻¹, and where such bonds swing, as in a molecular ion, this method can overstate four-phonon scattering.", "A separate calculation of its harmonic spectrum, by frozen waves, found no imaginary mode at its own wavevectors.", "The remaining notes are on the crystal's structure and ground state.", "The magnetic order is undecided, since the lowest states are too close to rank with confidence. The spins lie 7.4 Å or more apart and hardly couple, so they would be paramagnetic at all but the lowest temperatures.", "The gap depends on the order: in r²SCAN+U and on the same k-points, another state, with opposed spins and no net moment, has a gap that is 0.06 eV wider."]}, "run_times": {"this_property": ["Drawing of randomly displaced supercells: 2 s on 4 vCPUs (Intel Xeon).", "r²SCAN+U single point, 52 runs (spin-polarised): from 10 s (66 atoms, 4 k-points) to 51 s (110 atoms, 6 k-points) on 16 vCPUs (AMD EPYC), summing to 15 min.", "PBEsol+U single point, 2 runs (22 atoms, spin-polarised): 8 s (3×3×3 k-mesh) and 14 s (5×5×5 k-mesh) on 4 vCPUs (AMD EPYC).", "PBEsol+U relaxation (22 atoms, 3×3×3 k-mesh, spin-polarised, 6 steps): 15 s on 4 vCPUs (AMD EPYC).", "PBEsol+U single point with band energies (22 atoms, 5×5×5 k-mesh, bands at 19 k-points, spin-polarised): 9 s on 16 vCPUs (AMD EPYC).", "PBEsol+U single point with band energies (22 atoms, 5×5×5 k-mesh, bands at 6 k-points, spin-polarised): 15 s on 4 vCPUs (AMD EPYC).", "PBEsol+U DFPT permittivity and Born charges with their ground state (22 atoms, 4×4×4 k-mesh, further k-points of its own for the field's response, spin-polarised): 28 s on 16 vCPUs (AMD EPYC).", "phono3py and FourPhonon, phonon Boltzmann transport with three-phonon scattering and randomly sampled four-phonon processes, after a fit of force constants to given forces (22 atoms, 343 three-phonon q-points): 75 s on 16 vCPUs (AMD EPYC).", "Together these used 4.6 vCPU-hours."]}}